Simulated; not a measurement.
{"formula": "KPu2Cl7", "space_group": "Cmmm", "property": "electric field gradients and quadrupole couplings", "method": {"name": "r²SCAN+U (U = 1 eV on Pu)", "program": "dft", "known_error": "In our tests on 74 crystals, none a known magnet or with a U, 83 quadrupole couplings lay typically 10% from the measured ones, but small ones can be far off, and in four salts with nearly degenerate d orbitals Fe's Mössbauer splittings were mostly 1.6 to 3 times too large."}, "notes": ["The gradients are for atoms at rest. Vzz is the tensor's principal value of largest size. A coupling is the size of eQVzz/h, for the isotope's tabulated quadrupole moment Q (Stone, IAEA, INDC(NDS)-0833, 2021). A site's number counts its element's sites in the structure's order.", "Spin–orbit coupling is left out, which can move the gradients at and beside Pu. In our tests it moved some heavy elements' by next to nothing, and Bi's in Bi₂Se₃ by over half.", "The gradients are those of the magnetic state, whose order, uneven filling of the orbitals or slight distortion can give a site a gradient or an asymmetry that the structure's symmetry forbids. Where it makes a site's atoms differ, the largest is given. An NQR line leaves out the hyperfine field of that order, which would split it.", "The remaining notes are on the crystal's structure and ground state.", "With spin–orbit coupling a gap in r²SCAN+U is usually too narrow, so it needn't be nearer the real one than the gap without.", "r²SCAN+U can choose the wrong magnetic order, or give one to a crystal that really has none."], "caution": "The crystal's structure or ground state is in some doubt; see the notes after the results.", "values": {"sites": {"K": {"Vzz_1e21_V_per_m2": -0.68, "asymmetry": 0.54, "isotope": "39K", "quadrupole_coupling_size_MHz": 0.988, "highest_NQR_line_MHz": 0.518}, "Pu": {"Vzz_1e21_V_per_m2": null}, "Cl1": {"Vzz_1e21_V_per_m2": 7.03, "asymmetry": 0.76, "Vzz_axis": "along b (towards a neighbouring Pu)", "isotope": "35Cl", "quadrupole_coupling_size_MHz": 13.9, "highest_NQR_line_MHz": 7.58}, "Cl2": {"Vzz_1e21_V_per_m2": 7.27, "asymmetry": 0.14, "Vzz_axis": "along c (towards a neighbouring Pu)", "isotope": "35Cl", "quadrupole_coupling_size_MHz": 14.4, "highest_NQR_line_MHz": 7.2}, "Cl3": {"Vzz_1e21_V_per_m2": 2.48, "asymmetry": 0.15, "Vzz_axis": "at 40° to its shortest bond (to Pu)", "isotope": "35Cl", "quadrupole_coupling_size_MHz": 4.9, "highest_NQR_line_MHz": 2.46}}}, "structure": {"cell": {"a": 8.706, "b": 13.955, "c": 5.417}, "sites": [["K", "2a", 0, 0, 0], ["Pu", "4j", 0, 0.3032, 0.5], ["Cl", "2c", 0.5, 0, 0.5], ["Cl", "4i", 0, 0.2889, 0], ["Cl", "8q", 0.1871, 0.1379, 0.5]], "relaxed_in": "r²SCAN+U (U = 1 eV on Pu)", "starting_structure": "a calculated one from the Alexandria database"}, "ground_state": {"method": "r²SCAN+U", "program": "dft", "energy_above_hull_meV_per_atom": 58, "magnetic_order": "antiferromagnetic"}, "notes_on_the_results": {"notes": ["In 10²¹ V/m², Vzz comes out as −5.09 (asymmetry 0.11) at Pu. That isn't given as a value, since the f shell may be partly filled, and this calculation can't be relied on for which of its orbitals are filled.", "By Löwdin's projections, Cl1's p orbital along the axis of Vzz holds 1.73 electrons, and the two across it 1.84 each on average; Cl2's p orbital along the axis of Vzz holds 1.71 electrons, and the two across it 1.85 each on average; Cl3's p orbital along the axis of Vzz holds 1.77 electrons, and the two across it 1.85 each on average. These counts move charge from anions to cations, so they compare only between sites with like neighbours, and to about 0.03 electron. In our tests an imbalance of under 0.2 electron followed the gradient poorly.", "The remaining notes are on the crystal's structure and ground state.", "The ground state's moments on plutonium are the spins alone, without the orbital moments that spin–orbit coupling brings. The real moments on plutonium, and their order, may be quite different, or they may vanish.", "The electrons with a U may settle in several states, and this is the lowest that a search found in this cell."]}, "run_times": {"this_property": ["r²SCAN+U single point with electric field gradients (20 atoms, 72 k-points, spin-polarised): 33 s on 16 vCPUs (Intel Xeon).", "r²SCAN+U single point (20 atoms, 72 k-points, spin-polarised): 38 s on 16 vCPUs (Intel Xeon).", "Together these used 19 vCPU-minutes."]}}